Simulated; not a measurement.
{"formula": "ScInTeO6", "space_group": "P-31c", "property": "Bader charges", "method": {"name": "r²SCAN, with Bader's analysis of the density", "program": "our DFT code", "known_error": "In our tests on over 100 crystals, our DFT code's and VASP's mean charges of an element differed by 0.01 e in the median, and by about 0.3 e at most, in perchlorates, where our DFT code's match a calculation with all the electrons."}, "notes": ["A Bader charge is not an oxidation state: in a salt it's usually smaller, and in an alloy it also counts how the atoms share the space.", "Our own script averages the atoms' charges, and gives any maximum of the density on a bond between two like atoms of a non-metal or metalloid to those atoms.", "The values leave out spin–orbit coupling.", "The remaining notes are on the crystal's structure and ground state.", "The gap in r²SCAN is typically 20 to 30% too narrow, by our tests."], "values": {"mean_charges_e": {"Sc": 2.12, "In": 2.07, "Te": 3.44, "O": -1.27}, "mean_basin_volumes_Å3": {"Sc": 8.3, "In": 12.0, "Te": 8.4, "O": 13.3}}, "structure": {"cell": {"a": 5.261, "c": 9.054}, "sites": [["Sc", "2c", "1/3", "2/3", 0.25], ["In", "2b", 0, 0, 0], ["Te", "2d", "2/3", "1/3", 0.25], ["O", "12i", 0.0244, 0.363, 0.633]], "relaxed_in": "r²SCAN", "starting_structure": "a calculated one from the Alexandria database"}, "ground_state": {"method": "r²SCAN", "program": "our DFT code", "energy_above_hull_meV_per_atom": 72, "magnetic_order": "none"}, "run_times": {"this_property": ["Our DFT code, r²SCAN single point with Bader charges (18 atoms, 196 k-points): 18 s on 4 vCPUs (AMD EPYC)."]}}